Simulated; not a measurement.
{"formula": "(O2)FeF6", "space_group": "P-1", "property": "Bader charges", "method": {"name": "r²SCAN+rVV10, with Bader's analysis of the density", "program": "our DFT code", "known_error": "In our tests on over 100 crystals, our DFT code's and VASP's mean charges of an element differed by 0.01 e in the median, and by about 0.3 e at most, in perchlorates, where our DFT code's match a calculation with all the electrons."}, "notes": ["A Bader charge is not an oxidation state: in a salt it's usually smaller, and in an alloy it also counts how the atoms share the space.", "Our own script averages the atoms' charges, and gives any maximum of the density on a bond between two like atoms of a non-metal or metalloid to those atoms.", "The remaining notes are on the crystal's structure and ground state.", "Without a U, the gap in r²SCAN+rVV10 of a compound with moments on an open d shell can be several times too narrow.", "r²SCAN+rVV10 can choose the wrong magnetic order, or give one to a crystal that really has none."], "caution": "The crystal's structure or ground state is in some doubt; see the notes after the results.", "structure": {"cell": {"a": 4.881, "b": 4.932, "c": 4.812, "alpha": 73.8, "beta": 97.86, "gamma": 77.84}, "sites": [["Fe", "1a", 0, 0, 0], ["O", "2i", 0.4854, 0.4159, 0.4433], ["F", "2i", 0.0804, 0.2012, 0.6784], ["F", "2i", 0.3053, 0.036, 0.2111], ["F", "2i", 0.2089, 0.675, 0.9725]], "relaxed_in": "r²SCAN+rVV10", "starting_structure": "a calculated one, made by putting other elements into a structure from the Materials Project or the Crystallography Open Database and relaxing it with the learned potential PET-OMat"}, "values": {"mean_charges_e": {"Fe": 2.28, "O": 0.32, "F": -0.49}, "mean_basin_volumes_Å3": {"Fe": 5.6, "O": 10.2, "F": 13.4}}, "ground_state": {"method": "r²SCAN+rVV10", "program": "our DFT code", "energy_above_hull_meV_per_atom": 0, "magnetic_order": "antiferromagnetic"}, "notes_on_the_results": {"notes": ["The remaining notes are on the crystal's structure and ground state.", "The crystal's relaxation moved far from the starting structure."]}, "run_times": {"this_property": ["Our DFT code, r²SCAN+rVV10 single point with Bader charges (18 atoms, 192 k-points, spin-polarised): 47 s on 16 vCPUs (Intel Xeon)."]}}